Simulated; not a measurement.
{"series": "Guests put into the same voids of amorphous Ta₅₀Si₂₀N₃₀, in which only the guest changes", "guest": "Mg", "host": "amorphous Ta₅₀Si₂₀N₃₀", "what": "One extra Mg atom, put in turn into each cell's roomiest void and the roomiest that lies 4.5 Å or more from that, and the lowest way that was found out of the place in which it comes to rest. That can be the site of a host atom, which it has pushed away. These are single hops, often uphill or with neighbours moving too, and not a path across the film.", "method": "Plane-wave PAW DFT in our DFT code, in neutral cells at the host's own lattice, with a Gaussian smearing of 0.1 eV and no vibrational terms. r²SCAN relaxed the atoms to about 0.025 eV/Å, and ran climbing-image elastic bands to 0.06, at the one k-point (¼, ¼, ¼) and without the program's default test that a top has only one unstable direction. Its energies are single points with a search for lower electronic states, on a shifted 2×2×2 mesh, with a smooth cutoff centred on 510 eV, and are extrapolated to no smearing. PBEsol and RPBE have the same structures, scaled to the host's volume in that functional, with no relaxation or search of their own, so a very low barrier can come out negative. They start from r²SCAN's state, or for a foreign guest from V to Ni afresh, with a moment on it.", "search": "The learned potential PET-MAD-S 1.6 let the guest fall, up to six times, to any lower state that it found within 2 Å or behind a barrier under 0.3 eV. It then pulled it in up to 16 directions until it rested in a well 2 Å or more away, and relaxed up to six of those paths. r²SCAN ran up to four of the lowest. From r²SCAN's start, another learned potential then made bands to up to 32 points around the guest, and r²SCAN ran up to three of the lowest. Where r²SCAN met a lower start, both searches proposed again from there, for up to six rounds in all. r²SCAN's lowest band from the last start that moves the guest 1.8 Å or more is given, with any that ends in a well preferred. In 1 of the voids a like guest's result pointed to a much lower path or site, so its path, or its whole structure with this guest in its place, was tried too, with more rounds from any lower start. ", "definitions": "The solution energy is the cell's with the guest, less the host's and that of an atom of the guest's element. Where the host relaxed to a lower state once the guest was taken out, that state is the reference (host_settled_by_eV). The barrier is the path's top over its start, and the top over the element is the sum of those two. Any settling of the glass along the path counts in its top and end. An element's reference is its crystal, relaxed in each functional: hexagonal close-packed Mg. A rate is (kT/h) exp(−barrier/kT), with that prefactor assumed, for a guest that is already at the start. It ignores the hop back, and so is no rate of diffusion. Neighbours lie within 0.45 Å of the sum of the two covalent radii. Charges and volumes are Bader's, and are null where the program warned of unstable basins at or beside the guest, and for Be, whose charges proved erratic. Moments are Hirshfeld's, and in a host that is otherwise no magnet a small one on the cell alone may be an artefact. atoms_near lists those within 3.6 Å of the guest, by their x, y and z from it in Å. band is at the one k-point, and gives each image's distance of the guest from its start in Å, and its energy in eV. Of the other bands, an unfinished one was usually stopped as too high, so its top is no saddle, and one to no well ends under 0.05 eV below its top. band's_warnings are the program's own codes. estimated_change_at_a_relaxed_volume_eV comes from the pressures and the bulk modulus, and isn't included in any value.", "lab_check": "This missed its check. It rests on three loose measurements of Cu's activation energy, with a mark of 25% on average. The last probably includes the energy of solution, and our mean top over the element is 58% under it. We found no value that we could use for amorphous Ta–N, Ta–Si–N, Ti–Si–N, W–N or a carbide. In 32 scored cases in metallic glasses the same barrier was on average 53% off, and too low in all. So these single hops' barriers and rates shouldn't be taken for those of long-range diffusion. No solution energy was checked.", "known_errors": "Sites differ, so in nitrides and carbides a case's mean solution energy has a standard error of about 0.24 eV (34% of its typical size), and its mean barrier one of 0.23 eV (18%). In other hosts those are 0.16 eV (26%) and 0.18 eV (16%). A missed path leaves a barrier too high, and a missed site leaves a solution energy too high and usually its barrier too low. A settling of the glass that no run exposed counts as binding, and leaves a solution energy too low. The later rounds of the search lowered the first round's top by over 0.1 eV in 161 of 791 voids. In 5% of hops the motion across the top is chiefly the host's, so the barrier of the guest's own step may differ. In 15 cases, a search twice as hard from another seed moved 90 solution energies by a mean of 0.24 eV (31% of their mean size): 22 down and 14 up by over 0.1 eV, and at worst by 2.0. It moved 88 barriers by a mean of 0.29 eV (22% of their mean size): 22 down and 24 up by over 0.1 eV, and at worst by 2.5. It moved those 15 cases' mean barriers by a mean of 0.16 eV (12% of their mean size). Going from the one k-point to the mesh moved 1309 barriers of voids and vacancies by a mean of 0.05 eV (5% of their mean size), and a 3×3×3 mesh then moved 16 voids' barriers by a mean of 0.02 eV (1% of their mean size). VASP's r²SCAN, on the same structures, differed from 23 barriers by a mean of 0.005 eV (0.5% of their mean size). The test of a top's order left 13 voids' barriers unchanged, 12 of them in metallic glasses. Three more, in trial cells of nitrides, gave no comparison, as the repeat found a lower start. No larger cell was tried.", "the_host": {"cells": "3 periodic cells with no surface, chosen from four or five for a low energy and no strong Bragg peak, though so small a cell can be partly ordered or demixed. Learned potentials quenched them from the melt (NEP89, under 1 GPa, at about 9, 30 and 100 K/ps), with springs to keep hot anions from pairing. The learned PET-MAD-S 1.6 annealed each briefly and kept whichever of 750 or more local disturbances, swaps of unlike atoms among them, lowered it, and r²SCAN relaxed it to about zero stress. Such a glass can still settle further, and a deposited film can be more porous, less pure or crystalline.", "atoms_in_a_cell": {"N": 33, "Si": 22, "Ta": 55}, "in_r²SCAN_without_spin": {"density_g_cm3": 12.28, "one_cell's_rough_bulk_modulus_GPa": 220, "states_at_the_Fermi_level_per_eV_and_atom": 0.37, "mean_Bader_charges_e": {"N": -1.72, "Si": -0.85, "Ta": 1.37}}}, "over_the_voids": {"solution_energy_eV": {"count": 6, "mean": {"r²SCAN": 0.73, "PBEsol": 0.67, "RPBE": 0.82}, "r²SCAN's_range": [1.57], "r²SCAN's_standard_error": 0.25, "methods'_agreement_beyond_0.05_eV": {"on_each_member's_sign": {"agree": 4, "disagree": 0, "too_close_to_tell": 2}, "on_each_pair's_order": {"agree": 11, "disagree": 0, "too_close_to_tell": 4}}}, "barrier_eV": {"count": 6, "mean": {"r²SCAN": 1.67, "RPBE": 1.54}, "r²SCAN's_range": [1.04, 2.34], "r²SCAN's_standard_error": 0.2, "methods'_agreement_beyond_0.05_eV": {"on_each_member's_sign": {"agree": 6, "disagree": 0}, "on_each_pair's_order": {"agree": 13, "disagree": 0, "too_close_to_tell": 2}}}, "top_over_the_element_eV": {"count": 6, "mean": {"r²SCAN": 2.4, "PBEsol": 2.35, "RPBE": 2.35}, "r²SCAN's_range": [3.49], "r²SCAN's_standard_error": 0.26, "methods'_agreement_beyond_0.05_eV": {"on_each_member's_sign": {"agree": 6, "disagree": 0}, "on_each_pair's_order": {"agree": 14, "disagree": 0, "too_close_to_tell": 1}}}}, "voids": [{"cell": 1, "solution_energy_eV": {"PBEsol": 0.02, "RPBE": 0.1}, "barrier_eV": {"PBEsol": 1.57, "RPBE": 1.41}, "top_over_the_element_eV": {"PBEsol": 1.59}, "end_over_start_eV": {"PBEsol": 1.11, "RPBE": 0.95}, "log10_of_the_hop's_rate_per_s": {"100 °C": {"r²SCAN": -7.5, "PBEsol": -8.3, "RPBE": -6.1, "spread": 2.2}, "400 °C": {"r²SCAN": 1.8, "PBEsol": 1.4, "RPBE": 2.6, "spread": 1.2}}, "in_r²SCAN": {"start's_distance_from_the_void_Å": 0.3, "at_the_start": {"neighbours": {"N": {"count": 1, "shortest_Å": 2.07, "mean_Å": 2.07}, "Si": {"count": 3, "shortest_Å": 2.48, "mean_Å": 2.6}, "Ta": {"count": 6, "shortest_Å": 2.8, "mean_Å": 3.07}}, "charge_e": 1.59, "volume_Å³": 5.4, "moment_μB": 0.0, "atoms_near": "N -0.65 1.69 1.00; Si -0.19 -0.76 -2.35; Si -1.29 -2.01 1.06; Si 1.92 0.72 1.78; Ta -1.45 0.41 2.36; N -1.34 2.13 -1.40; Ta 2.33 0.33 -1.67; Ta 1.10 -1.76 2.07; Ta 0.29 3.02 -0.12; Si -3.14 -0.44 0.31; Ta -2.53 0.48 -2.05; N 1.47 2.39 -1.74; Si 3.04 -1.28 0.28; Ta -2.67 2.23 0.36; Ta -0.05 1.74 -3.11"}, "host_atoms_displaced_over_1_Å_at_the_start": {"N": 1, "Si": 1}, "rise_in_the_cell's_pressure_on_insertion_GPa": 2.26, "estimated_change_at_a_relaxed_volume_eV": {"solution_energy": -0.1, "barrier": -0.05}, "at_the_top": {"neighbours": {"Si": {"count": 4, "shortest_Å": 2.36, "mean_Å": 2.6}, "Ta": {"count": 3, "shortest_Å": 2.72, "mean_Å": 2.85}}, "charge_e": 1.54, "volume_Å³": 6.1, "moment_μB": 0.0, "atoms_near": "Si 0.40 -1.53 1.76; Si 1.36 0.42 -2.08; Ta -1.06 1.64 -1.89; Si -0.26 -2.69 -0.27; Si -2.47 1.24 0.27; Ta 0.08 1.37 2.53; Ta -0.67 -1.36 -2.54; N 0.87 2.72 1.29; Si -3.02 -0.28 -1.53; N 0.14 3.27 -1.17; Ta -1.83 -1.13 2.85"}, "moving_most_across_the_top": "the guest", "at_the_end": {"neighbours": {"N": {"count": 1, "shortest_Å": 2.57, "mean_Å": 2.57}, "Si": {"count": 4, "shortest_Å": 2.43, "mean_Å": 2.55}, "Ta": {"count": 6, "shortest_Å": 2.81, "mean_Å": 3.02}}, "charge_e": 1.59, "volume_Å³": 5.3, "moment_μB": 0.0}, "jump_Å": 2.99, "neighbours_left_behind": 7, "other_atoms_that_moved_over_1_Å": ["Si 1.5"], "band": [[0.0, 0.0], [0.1, 0.05], [0.1, 0.41], [1.0, 1.1], [1.9, 1.51], [2.5, 1.26], [3.0, 1.1]], "other_bands'_tops_eV": ["1.51", "3.22 (unfinished)"], "proposed_paths_that_gave_no_band": 1, "moved_with_spin": false, "rise_in_the_cell's_pressure_from_start_to_top_GPa": 0.49}}, {"cell": 1, "solution_energy_eV": {"r²SCAN": 1.13, "PBEsol": 1.18, "RPBE": 1.24}, "barrier_eV": {"r²SCAN": 1.34, "PBEsol": 1.27, "RPBE": 1.15}, "top_over_the_element_eV": {"r²SCAN": 2.47, "PBEsol": 2.44, "RPBE": 2.39}, "end_over_start_eV": {"r²SCAN": 0.56, "PBEsol": 0.41, "RPBE": 0.44}, "log10_of_the_hop's_rate_per_s": {"100 °C": {"r²SCAN": -5.2, "PBEsol": -4.2, "RPBE": -2.7, "spread": 2.5}, "400 °C": {"r²SCAN": 3.1, "PBEsol": 3.7, "RPBE": 4.5, "spread": 1.4}}, "in_r²SCAN": {"start's_distance_from_the_void_Å": 0.6, "at_the_start": {"neighbours": {"N": {"count": 2, "shortest_Å": 2.16, "mean_Å": 2.23}, "Si": {"count": 3, "shortest_Å": 2.53, "mean_Å": 2.65}, "Ta": {"count": 8, "shortest_Å": 2.63, "mean_Å": 2.96}}, "charge_e": 1.59, "volume_Å³": 4.7, "moment_μB": 0.0, "atoms_near": "N -1.35 1.40 -0.93; N 0.51 2.03 0.97; Si 1.33 -1.64 -1.39; Ta -1.57 1.75 1.18; Si 2.52 -0.52 0.71; Ta 0.17 -2.40 1.28; Si -2.47 -0.99 0.66; Ta -0.34 0.08 -2.74; Ta 0.60 2.32 -1.42; Ta 1.10 0.46 2.61; Ta -1.55 -2.28 -1.36; Ta 2.61 2.08 0.66; Ta 3.02 0.40 -1.65; N 0.69 -1.63 3.03; N 1.61 1.17 -2.93; Ta -3.28 0.57 -1.30"}, "host_atoms_displaced_over_1_Å_at_the_start": {}, "rise_in_the_cell's_pressure_on_insertion_GPa": 1.48, "estimated_change_at_a_relaxed_volume_eV": {"solution_energy": -0.04, "barrier": -0.05}, "at_the_top": {"neighbours": {"N": {"count": 1, "shortest_Å": 2.1, "mean_Å": 2.1}, "Si": {"count": 1, "shortest_Å": 2.63, "mean_Å": 2.63}, "Ta": {"count": 7, "shortest_Å": 2.69, "mean_Å": 2.94}}, "charge_e": 1.55, "volume_Å³": 5.4, "moment_μB": 0.0, "atoms_near": "N 0.13 1.92 -0.84; N -0.61 -0.55 -2.44; Si -2.57 -0.53 0.05; Ta 1.77 -1.52 1.33; Ta 0.09 2.51 1.21; Ta -1.98 1.49 -1.32; Ta 0.13 -2.36 -1.73; Si 2.64 -0.77 -1.12; Ta 0.81 1.02 -2.77; Ta -0.45 0.25 3.03; N 0.81 -3.11 0.20; Ta -0.88 -2.71 1.55"}, "moving_most_across_the_top": "Si, 2.6 Å from the guest", "at_the_end": {"neighbours": {"Si": {"count": 2, "shortest_Å": 2.69, "mean_Å": 2.73}, "Ta": {"count": 7, "shortest_Å": 2.69, "mean_Å": 2.87}}, "charge_e": 1.49, "volume_Å³": 5.7, "moment_μB": 0.0}, "jump_Å": 2.88, "neighbours_left_behind": 9, "other_atoms_that_moved_over_1_Å": ["Si 2.9"], "band": [[0.0, 0.0], [0.5, 0.31], [0.9, 1.13], [1.2, 1.24], [1.7, 1.26], [1.9, 1.24], [2.2, 1.17], [2.5, 1.13], [2.7, 0.86], [2.9, 0.55], [2.9, 0.45]], "other_bands'_tops_eV": ["1.38", "1.97", "1.26 (to no well)", "1.97 (unfinished)", "2.53 (unfinished)"], "moved_with_spin": false, "rise_in_the_cell's_pressure_from_start_to_top_GPa": 0.73}}, {"cell": 2, "doubts": ["Some of these results are doubtful; see the notes after them."], "solution_energy_eV": {"r²SCAN": 0.2, "PBEsol": 0.04, "RPBE": 0.31}, "barrier_eV": {"r²SCAN": 2.18, "PBEsol": 1.71, "RPBE": 1.79}, "top_over_the_element_eV": {"r²SCAN": 2.37, "PBEsol": 1.74, "RPBE": 2.1}, "end_over_start_eV": {"r²SCAN": 2.09, "PBEsol": 1.62, "RPBE": 1.67}, "log10_of_the_hop's_rate_per_s": {"100 °C": {"r²SCAN": -16.5, "PBEsol": -10.1, "RPBE": -11.3, "spread": 6.4}, "400 °C": {"r²SCAN": -3.2, "PBEsol": 0.4, "RPBE": -0.3, "spread": 3.6}}, "host_settled_by_eV": {"r²SCAN": 0.47}, "in_r²SCAN": {"start's_distance_from_the_void_Å": 0.7, "at_the_start": {"neighbours": {"N": {"count": 2, "shortest_Å": 2.16, "mean_Å": 2.2}, "Si": {"count": 2, "shortest_Å": 2.48, "mean_Å": 2.57}, "Ta": {"count": 7, "shortest_Å": 2.72, "mean_Å": 2.92}}, "charge_e": 1.58, "volume_Å³": 5.0, "moment_μB": 0.0, "atoms_near": "N 2.16 0.00 -0.04; N -1.98 -0.02 -1.05; Si 0.36 2.10 -1.28; Si -0.14 -2.04 1.70; Ta 1.71 1.89 0.95; Ta -1.15 -2.21 -1.11; Ta -2.61 -0.52 0.92; Ta 2.04 -1.45 -1.48; N -0.09 2.23 2.03; Ta -0.34 0.38 2.98; Ta -0.86 0.24 -2.97; N 1.11 -0.32 -2.94; Ta 2.41 -0.91 1.84; Si -0.95 3.12 0.81; N 0.73 -2.96 -1.46; N -2.32 0.63 2.57; Ta -2.51 2.14 -1.38"}, "host_atoms_displaced_over_1_Å_at_the_start": {"N": 4, "Ta": 2}, "rise_in_the_cell's_pressure_on_insertion_GPa": 1.13, "estimated_change_at_a_relaxed_volume_eV": {"solution_energy": -0.04, "barrier": -0.08}, "at_the_top": {"neighbours": {"N": {"count": 2, "shortest_Å": 1.97, "mean_Å": 2.2}, "Ta": {"count": 7, "shortest_Å": 2.63, "mean_Å": 2.98}}, "charge_e": 1.59, "volume_Å³": 5.8, "moment_μB": 0.0, "atoms_near": "N 1.24 -0.16 -1.52; N 0.50 2.35 0.37; Ta -1.14 -0.99 2.15; Ta 0.66 1.96 -1.77; N 0.79 0.10 2.67; Si -1.71 0.98 -2.24; Ta -1.02 -2.83 -0.16; Ta -1.72 2.47 -0.12; Ta -0.40 1.99 2.28; N -0.02 -2.58 1.67; Ta 1.81 -2.22 -1.24; Si -2.96 -1.07 0.29; Ta -0.19 -1.10 -3.10; N -0.07 -2.90 -2.05; Si 2.22 2.79 0.50"}, "moving_most_across_the_top": "the guest", "at_the_end": {"neighbours": {"N": {"count": 1, "shortest_Å": 2.05, "mean_Å": 2.05}, "Si": {"count": 2, "shortest_Å": 2.61, "mean_Å": 2.68}, "Ta": {"count": 7, "shortest_Å": 2.68, "mean_Å": 2.96}}, "charge_e": 1.56, "volume_Å³": 5.5, "moment_μB": 0.0}, "jump_Å": 3.74, "neighbours_left_behind": 8, "other_atoms_that_moved_over_1_Å": ["Ta 2.1", "Si 1.3", "Si 1.2", "N 1.1"], "band": [[0.0, 0.0], [0.2, 1.63], [0.3, 1.32], [1.1, 0.86], [1.4, 0.85], [1.5, 0.87], [1.9, 1.11], [2.1, 1.62], [2.1, 1.62], [3.2, 2.14], [3.7, 2.05]], "other_bands'_tops_eV": ["2.40", "2.47", "3.10 (to no well)", "2.71 (unfinished)", "2.47 (unfinished)"], "moved_with_spin": false, "rise_in_the_cell's_pressure_from_start_to_top_GPa": 1.04}, "notes_on_the_results": {"doubts": ["The host settled by 0.5 eV around this guest, so its cell is no longer quite the one that other guests met."]}}, {"cell": 2, "solution_energy_eV": {"r²SCAN": 1.57, "PBEsol": 1.54, "RPBE": 1.64}, "barrier_eV": {"r²SCAN": 1.04, "PBEsol": 1.25, "RPBE": 0.98}, "top_over_the_element_eV": {"r²SCAN": 2.61, "PBEsol": 2.79, "RPBE": 2.62}, "end_over_start_eV": {"r²SCAN": -0.69, "PBEsol": -0.89, "RPBE": -0.72}, "log10_of_the_hop's_rate_per_s": {"100 °C": {"r²SCAN": -1.2, "PBEsol": -4.0, "RPBE": -0.3, "spread": 3.7}, "400 °C": {"r²SCAN": 5.4, "PBEsol": 3.8, "RPBE": 5.8, "spread": 2.0}}, "host_settled_by_eV": {"r²SCAN": 0.08}, "in_r²SCAN": {"start's_distance_from_the_void_Å": 0.4, "at_the_start": {"neighbours": {"N": {"count": 4, "shortest_Å": 2.02, "mean_Å": 2.14}, "Si": {"count": 2, "shortest_Å": 2.55, "mean_Å": 2.74}, "Ta": {"count": 9, "shortest_Å": 2.54, "mean_Å": 2.97}}, "charge_e": 1.66, "volume_Å³": 4.4, "moment_μB": 0.0, "atoms_near": "N 0.19 -0.62 1.91; N 1.20 -0.63 -1.54; N 1.58 1.47 0.21; N -0.86 1.83 1.11; Ta 0.91 1.45 -1.88; Si -2.40 -0.74 -0.46; Ta -0.53 -2.52 1.11; Ta -1.82 0.17 2.14; Ta 0.94 1.38 2.28; Si -1.54 0.74 -2.36; Ta -0.56 -1.78 -2.27; Ta 2.19 -1.26 1.59; Ta -2.23 2.26 -0.37; Ta 1.81 -2.54 -0.94; Ta 0.52 3.29 0.37"}, "host_atoms_displaced_over_1_Å_at_the_start": {}, "rise_in_the_cell's_pressure_on_insertion_GPa": 1.59, "estimated_change_at_a_relaxed_volume_eV": {"solution_energy": -0.1, "barrier": -0.13}, "at_the_top": {"neighbours": {"N": {"count": 4, "shortest_Å": 1.99, "mean_Å": 2.11}, "Ta": {"count": 5, "shortest_Å": 2.73, "mean_Å": 2.89}}, "charge_e": 1.69, "volume_Å³": 5.2, "moment_μB": 0.0}, "moving_most_across_the_top": "the guest", "at_the_end": {"neighbours": {"N": {"count": 3, "shortest_Å": 2.08, "mean_Å": 2.3}, "Si": {"count": 2, "shortest_Å": 2.51, "mean_Å": 2.68}, "Ta": {"count": 7, "shortest_Å": 2.7, "mean_Å": 2.97}}, "charge_e": 1.6, "volume_Å³": 5.2, "moment_μB": 0.0}, "jump_Å": 4.64, "neighbours_left_behind": 14, "other_atoms_that_moved_over_1_Å": [], "band": [[0.0, 0.0], [0.1, 0.07], [0.3, 0.16], [0.4, 0.23], [0.8, 0.72], [1.8, 0.89], [2.8, 1.06], [3.3, 0.99], [3.7, 0.4], [4.1, -0.35], [4.6, -0.79]], "other_bands'_tops_eV": ["1.39", "1.48", "2.23", "1.69 (unfinished)", "2.11 (unfinished)", "2.23 (unfinished)"], "moved_with_spin": false, "rise_in_the_cell's_pressure_from_start_to_top_GPa": 1.12}}, {"cell": 3, "doubts": ["Some of these results are doubtful; see the notes after them."], "solution_energy_eV": {"r²SCAN": 0.18, "PBEsol": 0.07, "RPBE": 0.3}, "barrier_eV": {"r²SCAN": 1.62, "RPBE": 1.74}, "top_over_the_element_eV": {"r²SCAN": 1.8, "PBEsol": 1.75, "RPBE": 2.04}, "end_over_start_eV": {"r²SCAN": 0.12, "PBEsol": 0.58, "RPBE": 0.28}, "log10_of_the_hop's_rate_per_s": {"100 °C": {"r²SCAN": -9.0, "PBEsol": -9.8, "RPBE": -10.6, "spread": 1.6}, "400 °C": {"r²SCAN": 1.0, "PBEsol": 0.6, "RPBE": 0.1, "spread": 0.9}}, "in_r²SCAN": {"start's_distance_from_the_void_Å": 1.4, "at_the_start": {"neighbours": {"N": {"count": 3, "shortest_Å": 2.07, "mean_Å": 2.13}, "Si": {"count": 2, "shortest_Å": 2.55, "mean_Å": 2.58}, "Ta": {"count": 8, "shortest_Å": 2.87, "mean_Å": 3.06}}, "charge_e": 1.66, "volume_Å³": 4.8, "moment_μB": 0.0, "atoms_near": "N -1.94 0.60 0.36; N -0.63 -2.02 0.33; N 0.72 0.35 2.04; Si 0.91 1.41 -1.93; Si 2.45 -0.62 -0.63; Ta 0.04 -1.65 2.35; Ta -1.66 1.99 -1.25; Ta 0.52 -2.47 -1.44; Ta -1.32 1.13 2.34; Ta -2.53 -1.33 0.92; Ta -0.66 -0.12 -3.17; Ta 1.45 2.32 1.75; Ta 2.86 -0.24 1.77; N -1.96 -0.92 2.70; N -2.49 0.61 -2.40; Si 2.17 -2.63 0.93"}, "host_atoms_displaced_over_1_Å_at_the_start": {"Si": 2}, "rise_in_the_cell's_pressure_on_insertion_GPa": 1.57, "estimated_change_at_a_relaxed_volume_eV": {"solution_energy": -0.06, "barrier": 0.04}, "at_the_top": {"neighbours": {"N": {"count": 3, "shortest_Å": 1.96, "mean_Å": 2.04}, "Si": {"count": 2, "shortest_Å": 2.51, "mean_Å": 2.63}, "Ta": {"count": 7, "shortest_Å": 2.69, "mean_Å": 2.98}}, "charge_e": 1.62, "volume_Å³": 4.5, "moment_μB": 0.0, "atoms_near": "N -0.57 1.34 1.31; N 0.70 -1.35 1.33; N -0.89 1.29 -1.47; Si -0.18 -1.65 -1.89; Ta 0.96 0.63 -2.43; Ta -1.00 -0.70 2.40; Si 2.33 1.45 -0.26; Ta 2.24 -1.63 -0.20; Ta -0.12 2.76 -0.34; Ta -2.48 -0.03 -1.39; N -1.73 -2.49 1.70; Ta -2.46 2.08 1.42; Ta 0.64 2.10 2.78; Ta 1.78 -0.65 3.05"}, "moving_most_across_the_top": "N, 5.2 Å from the guest", "at_the_end": {"neighbours": {"N": {"count": 3, "shortest_Å": 2.03, "mean_Å": 2.11}, "Si": {"count": 1, "shortest_Å": 2.64, "mean_Å": 2.64}, "Ta": {"count": 9, "shortest_Å": 2.95, "mean_Å": 3.23}}, "charge_e": 1.68, "volume_Å³": 5.2, "moment_μB": 0.0}, "jump_Å": 2.4, "neighbours_left_behind": 6, "other_atoms_that_moved_over_1_Å": ["Ta 1.9", "Si 1.1"], "band": [[0.0, 0.0], [0.7, 0.5], [1.5, 0.91], [1.8, 0.95], [2.0, 1.17], [2.0, 1.58], [2.1, 1.29], [2.1, 1.28], [2.2, 0.96], [2.4, 0.41], [2.4, 0.13]], "other_bands'_tops_eV": ["2.96 (unfinished)", "3.41 (unfinished)", "2.01 (unfinished)", "3.19 (unfinished)"], "moved_with_spin": false, "rise_in_the_cell's_pressure_from_start_to_top_GPa": -0.63}, "notes_on_the_results": {"doubts": ["The motion across the top is chiefly that of other atoms, so the barrier of the hopping atom's own step may differ."]}}, {"cell": 3, "took_the_site_of_a_host_atom": "Si", "solution_energy_eV": {"r²SCAN": 1.14, "PBEsol": 1.15, "RPBE": 1.31}, "barrier_eV": {"r²SCAN": 2.34, "PBEsol": 2.61, "RPBE": 2.15}, "top_over_the_element_eV": {"r²SCAN": 3.49, "PBEsol": 3.75, "RPBE": 3.45}, "end_over_start_eV": {"r²SCAN": -1.1, "PBEsol": -0.75, "RPBE": -1.07}, "log10_of_the_hop's_rate_per_s": {"100 °C": {"r²SCAN": -18.7, "PBEsol": -22.3, "RPBE": -16.1, "spread": 6.2}, "400 °C": {"r²SCAN": -4.4, "PBEsol": -6.4, "RPBE": -2.9, "spread": 3.5}}, "in_r²SCAN": {"start's_distance_from_the_void_Å": 2.1, "at_the_start": {"neighbours": {"N": {"count": 1, "shortest_Å": 2.18, "mean_Å": 2.18}, "Si": {"count": 3, "shortest_Å": 2.46, "mean_Å": 2.63}, "Ta": {"count": 8, "shortest_Å": 2.69, "mean_Å": 3.02}}, "charge_e": 1.58, "volume_Å³": 5.2, "moment_μB": 0.0, "atoms_near": "N 2.15 -0.35 0.14; Si -0.37 -0.90 2.26; Si -1.95 1.82 -0.31; Ta -0.19 1.50 -2.23; Si -2.19 -0.20 -1.64; Ta -0.46 -2.00 -2.12; Ta 1.93 0.13 2.26; Ta 1.52 -2.45 0.76; Ta 2.18 -0.85 -1.89; Ta 2.20 2.04 -0.54; N -1.34 2.64 1.23; Ta -2.59 -1.74 0.78; Ta -2.24 0.92 2.19; N 2.07 2.10 1.53; N 1.44 -2.77 -1.38; N 2.00 1.23 -2.56"}, "host_atoms_displaced_over_1_Å_at_the_start": {"Si": 1}, "rise_in_the_cell's_pressure_on_insertion_GPa": 2.1, "estimated_change_at_a_relaxed_volume_eV": {"solution_energy": -0.1, "barrier": -0.2}, "at_the_top": {"neighbours": {"N": {"count": 2, "shortest_Å": 1.88, "mean_Å": 1.96}, "Si": {"count": 1, "shortest_Å": 2.35, "mean_Å": 2.35}, "Ta": {"count": 6, "shortest_Å": 2.51, "mean_Å": 2.91}}, "charge_e": 1.57, "volume_Å³": 5.0, "moment_μB": 0.0, "atoms_near": "N -0.45 1.00 1.53; N -0.40 1.34 -1.48; Si -0.50 -2.26 -0.36; Ta 0.97 -0.31 -2.30; Ta 0.45 2.57 0.26; Ta -1.33 -0.83 2.22; Ta 1.18 0.86 2.74; Ta 3.12 0.10 -0.45; Si -1.19 -1.58 -2.52; Ta -2.35 1.30 -2.03; Si 0.50 -2.63 2.06; N 3.01 0.28 1.59"}, "moving_most_across_the_top": "the guest", "at_the_end": {"neighbours": {"N": {"count": 5, "shortest_Å": 2.07, "mean_Å": 2.28}, "Si": {"count": 1, "shortest_Å": 2.6, "mean_Å": 2.6}, "Ta": {"count": 7, "shortest_Å": 2.86, "mean_Å": 3.13}}, "charge_e": 1.7, "volume_Å³": 5.0, "moment_μB": 0.0}, "jump_Å": 4.13, "neighbours_left_behind": 10, "other_atoms_that_moved_over_1_Å": ["Si 1.9", "Ta 1.2", "Si 1.1"], "band": [[0.0, 0.0], [0.0, 0.43], [0.2, 1.03], [0.7, 0.95], [1.3, 0.83], [1.6, 1.36], [2.1, 2.23], [2.8, 0.97], [3.3, 0.27], [3.9, -0.8], [4.1, -1.15]], "other_bands'_tops_eV": ["2.80 (unfinished)", "3.83 (unfinished)", "4.01 (unfinished)"], "moved_with_spin": false, "rise_in_the_cell's_pressure_from_start_to_top_GPa": 1.61}}], "run_times": ["a search for paths on the learned potential PET-MAD-S 1.6 (111 atoms): 4,158 s on 16 vCPUs (AMD EPYC).", "r²SCAN relaxations and elastic bands in our DFT code, for a guest in a void, 16 runs (111 atoms): 17 to 168 s each on one H100.", "searches for saddles and their ends with a learned potential, and not DFT, 7 runs (111 atoms): 19 to 108 s each on one shared H100.", "searches for lower electronic states, and single points in r²SCAN, PBEsol and RPBE, in our DFT code, 8 runs (110 to 111 atoms): 46 to 124 s each on one H100.", "a search for paths on the learned potential PET-MAD-S 1.6, 2 runs (111 atoms): 1,720 to 2,976 s each on 4 vCPUs (AMD EPYC, AMD EPYC 9755).", "r²SCAN relaxation of an element's crystal in our DFT code (2 atoms): 7 s on 8 vCPUs (AMD EPYC).", "PBEsol relaxation of an element's crystal in our DFT code (2 atoms): 6 s on 8 vCPUs (AMD EPYC).", "RPBE relaxation of an element's crystal in our DFT code (2 atoms): 7 s on 8 vCPUs (AMD EPYC).", "searches for lower electronic states, and single points in r²SCAN, PBEsol and RPBE, in our DFT code, 3 runs (110 atoms): 40 to 50 s each on one H200."]}